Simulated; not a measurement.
{"formula": "ZnInGa4", "space_group": "C2/m", "property": "relaxed structure and formation energy", "method": {"name": "r²SCAN", "program": "dft", "known_error": "On alloys and other crystals with few anions or none in our tests, it missed measured formation enthalpies by 0.05 eV per atom and volumes by 1.5% on average. Its competing phases and elements may have used any of our builds. Put on one zero, their energies agreed within 0.13 meV per atom in nine of ten, but about one magnetic run in fifty ended in another state."}, "notes": ["DFT took every step of the relaxation. No distortion of lower symmetry was looked for, except any that an order of spins or orbitals brings, so the crystal may be unstable against one.", "The hull is built from a list of measured and predicted phases of these elements, in the same method. Most of those were relaxed by a learned potential and then loosely by DFT, which in a few left the potential's cell as it was.", "The states at the Fermi level are averaged over about 0.1 eV.", "A label such as Ga1 counts that element's sites, in the structure's order.", "The formation energy is relative to hcp Zn, tetragonal In and α-Ga.", "Our list of phases has no other structure of this formula, so none was compared."], "caution": "Some of these results are doubtful; see the notes after them.", "structure": {"cell": {"a": 16.115, "b": 5.927, "c": 6.269, "beta": 129.1}, "sites": [["Zn", "4i", 0.0606, 0, 0.76], ["In", "4i", 0.3378, 0, 1.015], ["Ga", "4g", 0, 0.279, 0], ["Ga", "4i", 0.1909, 0, 0.2886], ["Ga", "8j", 0.1385, 0.2469, 0.554]], "relaxed_in": "r²SCAN", "before_relaxation": {"source": "a calculated one from the Alexandria database", "space_group": "C2/m", "cell": {"a": 13.377, "b": 7.217, "c": 5.276, "beta": 107.92}, "sites": [["Zn", "4i", 0.045, 0, 0.7641], ["In", "4i", 0.2826, 0, 0.8622], ["Ga", "4g", 0, 0.3097, 0], ["Ga", "4i", 0.177, 0, 0.2778], ["Ga", "8j", 0.1146, 0.3055, 0.5589]]}}, "values": {"formation_energy_eV_per_atom": 0.092, "energy_above_hull_meV_per_atom": 95, "cohesive_energy_eV_per_atom": 2.45, "band_gap_eV": 0.0, "states_at_fermi_level_per_eV_per_atom": 0.36, "unenhanced_sommerfeld_coefficient_mJ_per_K2_per_mol_of_atoms": 0.85, "density_g_per_cm3": 6.56, "volume_Å3_per_atom": 19.36, "magnetic_order": "none", "dimensions_of_bonding": 3, "is_polar": false, "nearest_neighbours_Å": {"Zn–Zn": 2.53, "Zn–Ga": 2.57, "Ga–Ga": 2.62, "In–Ga": 2.9}, "neighbours": {"Zn": "1 Zn at 2.53 Å, 7 Ga at 2.57 to 2.89 Å and 2 In at 3.25 Å", "In": "8 Ga (6 at 2.90 to 3.02 and 2 at 3.39 Å) and 2 Zn at 3.25 Å", "Ga1": "5 Ga (1 at 2.62, 2 at 2.70 and 2 at 2.91 Å), 2 Zn at 2.79 Å and 2 In at 2.98 Å", "Ga2": "1 Zn at 2.57 Å, 6 Ga (2 at 2.71, 2 at 2.72 and 2 at 2.91 Å) and 2 In at 3.39 Å", "Ga3": "5 Ga at 2.70 to 3.00 Å, 2 Zn at 2.73 and 2.89 Å and 2 In at 2.90 and 3.02 Å"}, "lowest_mixture_of_other_formulas": [{"formula": "Ga", "share_of_atoms": 0.667}, {"formula": "ZnIn2", "space_group": "Fm-3m", "share_of_atoms": 0.25, "formation_energy_eV_per_atom": -0.011, "structure_is_from": "Alexandria"}, {"formula": "Zn", "share_of_atoms": 0.083}], "energy_above_that_mixture_meV_per_atom": 95}, "notes_on_the_results": {"notes": ["The crystal's relaxation moved far from the starting structure.", "Started from a learned potential's guess instead, DFT relaxes the crystal into another form, which isn't clearly lower.", "No moments survive from a start with parallel spins."]}, "run_times": {"relaxation_and_ground_state": ["The learned potential PET-MAD, first guess at the structure, which DFT may not use (12 atoms): 18 s on 4 vCPUs (AMD EPYC).", "r²SCAN single point, 4 runs (12 atoms): from 9 s (144 k-points, light settings) to 18 s (48 k-points, spin-polarised) on 4 vCPUs, summing to 54 s.", "r²SCAN single point, 4 runs (12 atoms): from 6 s (162 k-points, spin-polarised, light settings) to 17 s (420 k-points) on 16 vCPUs (AMD EPYC), summing to 38 s.", "r²SCAN relaxation, 7 runs (12 atoms): from 8 s (75 k-points, 4 steps) to 33 s (392 k-points, 8 steps) on 16 vCPUs, summing to 2.4 min.", "r²SCAN single point with band energies (12 atoms, 192 k-points, bands at 338 k-points): 10 s on 16 vCPUs (AMD EPYC).", "Together these used 55 vCPU-minutes."]}}